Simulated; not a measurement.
{"formula": "LuCo3", "space_group": "R-3m", "property": "relaxed structure and ground state", "method": {"name": "r²SCAN", "program": "dft", "in_general": "The crystal is relaxed with density functional theory in a plane-wave PAW code, using r²SCAN, a meta-GGA functional, with spin. DFT starts from a learned potential's guess (PET-MAD or PET-OMat) where that lies near the starting structure, and from the starting structure too where the guess goes far. A few collinear magnetic orders are tried wherever a moment survives, and the relaxation keeps the starting symmetry unless such an order lowers it. All this is at 0 K, for perfectly ordered crystals, without zero-point energy, spin–orbit coupling, a Hubbard U or long-range dispersion forces.", "caveats": ["In our tests r²SCAN made most magnetic metals' net moments too large, a few by over half. A weak moment can be several times too large, and even a large one may not be real.", "r²SCAN puts the magnetic metals Cr, Fe and Co too low in energy beside many of their compounds, so one that has been made can seem unstable, most of all where that element is among its competing phases. In our tests, the formation energies of CoSb, Co₂P, Zr₂Co, HfCo₂, FeGe, FeSi and Cr₃Si lay about 0.1 to 0.2 eV per atom above measured ones, but those of Pt's alloys with Cr or Fe (CrPt₃, FePt, FePt₃ and Fe₃Pt) lay about as far below."]}, "notes": ["r²SCAN puts the magnetic metals Cr, Fe and Co too low in energy beside many of their compounds, so one that has been made can seem unstable, most of all where that element is among its competing phases. In our tests, the formation energies of CoSb, Co₂P, Zr₂Co, HfCo₂, FeGe, FeSi and Cr₃Si lay about 0.1 to 0.2 eV per atom above measured ones, but those of Pt's alloys with Cr or Fe (CrPt₃, FePt, FePt₃ and Fe₃Pt) lay about as far below.", "In our tests r²SCAN made most magnetic metals' net moments too large, a few by over half. A weak moment can be several times too large, and even a large one may not be real."], "values": {"volume_Å3_per_atom": 14.01, "density_g_per_cm3": 10.42, "formation_energy_eV_per_atom": -0.159, "cohesive_energy_eV_per_atom": 4.79, "band_gap_eV": 0.0, "magnetic_order": "ferromagnetic", "net_spin_moment_μB_per_formula_unit": 4.24, "largest_atomic_spin_moment_μB": 1.85}, "structure": {"cell": {"a": 4.969, "c": 23.593}, "sites": [["Lu", "3a", 0, 0, 0], ["Lu", "6c", 0, 0, 0.1416], ["Co", "3b", 0, 0, 0.5], ["Co", "6c", 0, 0, 0.3307], ["Co", "18h", 0.1678, 0.8322, 0.251]], "relaxed_in": "r²SCAN", "starting_structure": "a calculated one from the Materials Project", "before_relaxation": {"space_group": "R-3m", "cell": {"a": 4.92, "c": 24.166}, "sites": [["Lu", "3a", 0, 0, 0], ["Lu", "6c", 0, 0, 0.1397], ["Co", "3b", 0, 0, 0.5], ["Co", "6c", 0, 0, 0.3346], ["Co", "18h", 0.1652, 0.8348, 0.2514]]}}, "notes_on_the_results": {"notes": ["Relaxed LuCo₃: space group R-3m, 12 atoms in the primitive cell, 14.01 Å³ per atom, 10.42 g/cm³", "Neighbours: Lu1 has 18 Co (6 at 2.87 and 12 at 3.15 Å) and 2 Lu at 3.34 Å. Lu2 has 12 Co (6 at 2.85, 3 at 2.93 and 3 at 2.96 Å) and 4 Lu (3 at 3.10 and 1 at 3.34 Å). Co1 has 6 Co at 2.45 Å and 6 Lu at 2.93 Å [icosahedron]. Co2 has 9 Co (3 at 2.37, 3 at 2.46 and 3 at 2.87 Å) and 3 Lu at 2.87 Å. Co3 has 7 Co at 2.37 to 2.50 Å and 5 Lu (2 at 2.85, 1 at 2.96 and 2 at 3.15 Å) [icosahedron].", "Formation energy: −0.159 eV per atom, from hcp Lu (space group P6_3/mmc, ferromagnetic in r²SCAN, unlike the real metal; the moments lower it by about 25 meV per atom) and ferromagnetic fcc Co (space group Fm-3m, lower in r²SCAN than its usual form).", "Cohesive energy: 4.79 eV per atom, from free atoms. The elements' own are Lu 4.33, Co 4.73. The calculated values leave out spin–orbit coupling, which lowers the cohesive energy of this crystal by 0.11 eV per atom, to 4.68. That estimate has only the changes in the elements' own cohesive energies.", "Magnetism: ferromagnetic, with a net moment of 4.24 μB per formula unit (μ₀M = 0.882 T). The moments within atomic spheres, whose radii are about 0.4 of each atom's shortest bond and so grow with it, are Lu1 −0.21, Lu2 −0.25, Co1 1.78, Co2 1.85, Co3 1.68 μB.", "This is the lowest state found from 14 collinear starts. On the structure relaxed from parallel spins, rougher runs with fewer k-points give the states these energies in meV per Co, by the share of pairs that are opposed: parallel, 0; none of Co2–Co3 at 2.37 Å, none of Co1–Co3 at 2.45 Å, all of Co2–Co3 at 2.46 Å and all of Co1–Co2 at 3.99 Å, +77; 1/3 of Co2–Co3 at 2.37 Å, none of Co1–Co3 at 2.45 Å, none of Co2–Co3 at 2.46 Å and none of Co1–Co2 at 3.99 Å, +91; all of Co2–Co3 at 2.37 Å, none of Co1–Co3 at 2.45 Å, none of Co2–Co3 at 2.46 Å and none of Co1–Co2 at 3.99 Å, +128. With each relaxed and with the full k-points, the best other state lies 68 meV per Co higher. The list leaves out further states, from +107 up.", "Band gap (r²SCAN): none, so it is a metal. The density of states at the Fermi level, averaged over about 0.1 eV, is 1.02 per eV per atom. Its spin polarisation is 63%, in favour of the minority spin."]}, "run_times": {"this_calculation": ["r²SCAN single point, 4 runs (12 atoms): from 21 s (64 k-points, spin-polarised) to 74 s (196 k-points, spin-polarised, light settings) on 4 vCPUs (Intel Xeon), summing to 2.8 min.", "r²SCAN single point, 5 runs (spin-polarised): from 11 s (24 atoms, 98 k-points, light settings) to 66 s (24 atoms, 338 k-points) on 16 vCPUs (Intel Xeon), summing to 2.6 min.", "r²SCAN relaxation (12 atoms, 256 k-points, spin-polarised, 9 steps): 5.4 min on 16 vCPUs (Intel Xeon).", "r²SCAN single point, 4 runs (12 atoms, spin-polarised, light settings): from 1.7 min to 6.5 min (both of those: 196 k-points) on 4 vCPUs (Intel Xeon), summing to 12 min.", "r²SCAN single point, 6 runs (spin-polarised): from 28 s (24 atoms, 98 k-points, light settings) to 7.9 min (12 atoms, 196 k-points, light settings) on 16 vCPUs, summing to 13 min.", "r²SCAN relaxation, 4 runs (spin-polarised): from 22 s (12 atoms, 256 k-points, 2 steps) to 92 s (24 atoms, 128 k-points, 6 steps) on 16 vCPUs (Intel Xeon), summing to 3.6 min.", "r²SCAN single point with band energies (12 atoms, 500 k-points, bands at 150 k-points, spin-polarised): 2.1 min on 16 vCPUs (Intel Xeon).", "Together these used 8.1 vCPU-hours."]}}